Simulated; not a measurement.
{"formula": "CaV2O6", "space_group": "C2/m", "property": "the band gap as a Kohn–Sham gap plus an explicit derivative discontinuity", "method": {"name": "the GLLB-SC potential, starting from the crystal as relaxed in r²SCAN", "program": "GPAW 26.7.0", "run_in": "GLLB-SC", "in_general": "Kuisma and colleagues' potential (2010) models exact exchange, and jumps when an electron is added. It runs self-consistently on the ground state's structure, in any antiferromagnetic order, without spin–orbit coupling. Against measured gaps (Tran and Blaha's list, 2017), at measured cells, ours err by 0.35 eV without bias for 29 common s–p semiconductors. They average 0.8 eV too high for 19 wide-gap insulators, and 0.9 too low for four copper(I) compounds. GPAW gives the levels and the discontinuity, and our own scripts find the band edges. Any check in JDFTx uses pseudopotentials from an atomic solver of our own, since it can't read GPAW's files."}, "values": {"band_gap_in_GLLB-SC_in_eV": 4.64, "excess_of_the_least_direct_gap_over_the_band_gap_in_GLLB-SC_in_eV": 0.03}, "structure": {"cell": {"a": 10.114, "b": 3.636, "c": 7.131, "beta": 103.5}, "sites": [["Ca", "2a", 0, 0, 0], ["V", "4i", 0.2362, 0, 0.6712], ["O", "4i", 0.0902, 0, 0.7284], ["O", "4i", 0.246, 0, 0.3964], ["O", "4i", 0.3601, 0, 0.874]], "relaxed_in": "r²SCAN", "starting_structure": "a calculated one from the Materials Project"}, "notes_on_the_results": {"notes": ["Band gap in GLLB-SC, by GPAW, on the structure that r²SCAN gave: 4.64 eV, indirect, from the zone-boundary point k = (1, 0, 0) to the zone-boundary point k = (0.5, 0.5, 0). The least direct gap is 4.68 eV, at the zone-boundary point k = (1, 0, 0). Here k is in the reciprocal axes of the conventional cell.", "The Kohn–Sham levels lie 3.66 eV apart, and the derivative discontinuity raises the empty ones by 0.99 eV.", "Band gap in r²SCAN itself, by our DFT code in the ground state: 3.20 eV, indirect, from the zone-boundary point k = (1, 0, 0) to the zone-boundary point k = (0.5, 0.5, 0)."]}, "run_times": {"this_calculation": ["GPAW, GLLB-SC ground state and band-edge search (9 atoms, 100 k-points): 79 s on 16 vCPUs (Intel Xeon)."]}}